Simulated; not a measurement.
{"formula": "Fe2Pd6Ga", "space_group": "C2/m", "property": "magnetocrystalline anisotropy and orbital moments", "method": {"name": "r²SCAN with spin–orbit coupling, in the projected form, by second variation, summed by tetrahedra", "program": "dft", "known_error": "On 20 ferromagnetic metals in our tests, given their measured structures and orders, it had the measured easy direction for 16 and the anisotropy constant within a factor of two for 10, but another order can reverse its sign. r²SCAN has no unique form for spins that can tilt. On 60 random magnets with small cells, in the DFT code but with smearing, older PAW data and coarser k-meshes, the spin–orbit part in its multicollinear form, which we trust less, differed from the projected form's by a median of 21%, and had the other sign for 6. In the projected form, second variation came within 10% of self-consistent runs for 56 of the 58 of those that had both."}, "notes": ["These values belong to the calculated collinear order, which may well not be the real one, and another order would have others.", "The anisotropy field is 2K/M, the magnetic hardness is √(K/μ₀M²), and the bound on the energy product is for a coercivity as large as that field.", "The anisotropy is for 0 K, and includes the dipolar energy. We haven't tested the orbital moments against measurements.", "An element's sites are numbered as they come in the structure.", "The remaining notes are on the crystal's structure and ground state.", "r²SCAN puts the magnetic metals Cr, Fe and Co too low in energy beside many of their compounds, so one that has been made can seem unstable, most of all where that element is among its competing phases.", "r²SCAN can give a metal moments that are too large, or that the real one lacks, and can choose the wrong order."], "caution": "The crystal's structure or ground state is in some doubt; see the notes after the results.", "structure": {"cell": {"a": 8.564, "b": 3.96, "c": 8.018, "beta": 108.1}, "sites": [["Fe", "4i", 0.3483, 0, 0.4384], ["Pd", "4i", 0.0228, 0, 0.3426], ["Pd", "4i", 0.3085, 0, 0.7556], ["Pd", "4i", 0.3485, 0, 0.108], ["Ga", "2a", 0, 0, 0]], "relaxed_in": "r²SCAN", "starting_structure": "a calculated one from the Alexandria database"}, "values": {"anisotropy_constant_MJ_per_m3": 0.36, "anisotropy_energy_meV_per_magnetic_atom": 0.15, "easy_axis": "b", "hard_axis": "[1 0 0.80]", "direction_is_clear_of_the_k_point_error": true, "anisotropy_field_T": 1.3, "magnetic_hardness_parameter": 0.99, "bound_on_the_energy_product_kJ_per_m3": 92, "spin_magnetisation_T": 0.68, "orbital_moments_μB": {"spins along b": {"Fe": 0.052, "Pd1": 0.025, "Pd2": 0.023, "Pd3": 0.008}, "spins along [−0.53 0 1]": {"Fe": 0.055, "Pd1": 0.027, "Pd2": 0.018, "Pd3": 0.008}}}, "ground_state": {"method": "r²SCAN", "program": "dft", "energy_above_hull_meV_per_atom": 46, "magnetic_order": "ferromagnetic", "kind_of_order_is_decided_in_this_method": false}, "notes_on_the_results": {"notes": ["Spin–orbit coupling is added to the collinear state by second variation. In r²SCAN the spin moments within atomic spheres are Fe 3.33, Pd1 0.26, Pd2 0.22, Pd3 0.09 μB.", "The easiest direction is b. Spins along [−0.53 0 1] cost 0.146 meV per magnetic atom more, and along [1 0 0.80], the hardest, 0.247. The barrier between the first two is K = 0.362 MJ/m³, to within about 0.021 from the k-points and how they are summed.", "In meV per magnetic atom, the energy along [−0.53 0 1] less that along b is made of +0.118 from spin–orbit coupling in second variation with smearing, +0.002 from removing the smearing and +0.026 from the dipolar fields between the atoms (without a sample's shape). Half the change in each element's spin–orbit energy is Fe −0.014, Pd +0.133, Ga −0.005. That splits what two elements cause together equally between them, and would add up to the first part if second order were exact.", "Orbital moments are means over a site's atoms, projected on orthogonalised (Löwdin) atomic orbitals, in second variation, and positive where parallel to the atom's spin.", "The dipolar part is summed over the spin density of the run without spin–orbit coupling. It leaves out each atom's field on itself, taking an atom to be all the points that lie nearest to it.", "In its projected form, r²SCAN sees the spin density only along the direction that is being tested, so a tilt of the spins away from that direction has no exchange field.", "The finest k-mesh has 2,400 points. The directions' energies are summed on it by tetrahedra, which have no smearing but converge more slowly with the k-mesh. The density, the spin and orbital moments and the elements' shares have a Gaussian smearing of 0.1 eV. The PAW data and the cutoff, of 561 eV, are the defaults of the DFT code.", "The remaining notes are on the crystal's structure and ground state.", "The magnetic order is undecided, since the lowest states are too close to rank with confidence."]}, "run_times": {"this_property": ["r²SCAN single point (9 atoms, 300 k-points, spin-polarised): 19 s on 8 vCPUs (Intel Xeon).", "NumPy and SciPy, dipolar sum over the spin density: 3 s on 8 vCPUs (Intel Xeon).", "r²SCAN single point with force-theorem magnetic anisotropy, continued from the converged state, 2 runs (9 atoms, 300 k-points, spin-polarised): 1.7 min and 5.0 min (2,400-point k-mesh for the non-self-consistent bands) on 8 vCPUs (Intel Xeon).", "Together these used 57 vCPU-minutes."]}}